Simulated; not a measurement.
{"formula": "ScGa3N4", "space_group": "Cm", "property": "point defect", "of": {"defect": "Mg on Ga's site", "site": ["Ga", "2a", 0.2433, 0, 0.9038]}, "method": {"name": "r²SCAN supercell at one k-point, searched from several starting structures in PBEsol, relaxed in VASP, given its energies by single points in our DFT code, corrected for its size, and set against HSE06's band edges, with VASP's changes of energy in a larger supercell of 144 atoms", "program": "VASP 6.6.1 for the supercells' structures, with our DFT code for their energies, our DFT code for the band edges and the permittivity, and pydefect 0.10.1 for the correction", "known_error": "Twenty-four acceptors' levels were 0.26 eV from measured ones on average, and mostly too deep, and localised holes were up to 0.8 eV too deep; formation energies were 0.5 eV off for Schottky and Frenkel pairs, nearly all in halides, and a like calculation of neutral oxygen vacancies was 0.8 eV off; those tests had no larger supercell, with which 21 acceptors' error fell from 0.22 to 0.16 eV. All those tests but the oxygen vacancies' had VASP's energies for the supercells, and not our DFT code's. The cells weren't relaxed again in our DFT code, which would usually change the energies only slightly."}, "notes": ["The remaining notes are on the crystal's structure and ground state.", "The gap in r²SCAN is typically 20 to 30% too narrow, by our tests."], "caution": "Some of these results are doubtful; see the notes after them.", "structure": {"cell": {"a": 11.922, "b": 3.263, "c": 5.664, "beta": 118.33}, "sites": [["Sc", "2a", 0, 0, 0], ["Ga", "2a", 0.2433, 0, 0.9038], ["Ga", "2a", 0.4974, 0, 0.4916], ["Ga", "2a", 0.7493, 0, 0.4161], ["N", "2a", 0.057, 0, 0.7067], ["N", "2a", 0.3067, 0, 0.3015], ["N", "2a", 0.5645, 0, 0.242], ["N", "2a", 0.8014, 0, 0.8011]], "relaxed_in": "r²SCAN", "starting_structure": "an ordered model of a disordered alloy, made by putting other elements into a structure from the Materials Project or the Crystallography Open Database and relaxing it with the learned potential PET-OMat"}, "values": {"host_band_gap_eV": 3.39, "stable_charges": null, "transition_levels": [{"charges": "+2/+1", "above_valence_band_eV": null, "below_conduction_band_eV": null}, {"charges": "+1/0", "above_valence_band_eV": null, "below_conduction_band_eV": null}, {"charges": "0/-1", "above_valence_band_eV": 0.61, "below_conduction_band_eV": 2.78, "kind": "hole localised at the defect"}], "formation_energy_with_fermi_level_at_valence_band_top_eV": {"+2": 1.77, "+1": null, "0": 1.88, "-1": 2.49}, "formation_energy_with_fermi_level_in_mid_gap_eV": 0.8, "growth_for_these_energies": {"favours_the_defect": "most", "chemical_potentials_from_elements_at_0_K_eV": {"Mg": -0.85, "Ga": -0.28}, "in_equilibrium_with": ["the phases into which the crystal would decompose, in its place", "N₂ gas at 1000 K and 1 bar", "solid ScN from the Materials Project", "solid Mg₃N₂ from the Materials Project"]}, "unpaired_electrons": {"+2": 1, "+1": 0, "0": 1, "-1": 0}}, "ground_state": {"method": "r²SCAN", "program": "our DFT code", "energy_above_hull_meV_per_atom": 135, "magnetic_order": "none"}, "notes_on_the_results": {"notes": ["Charges from +3 to −1 were calculated, in a supercell of 72 atoms whose images lie 9.8 Å apart. There, at one mean-value k-point, away from Γ, VASP relaxed 75 defect structures with PBEsol, and then, with r²SCAN, the best at each charge that the defect held. A relaxation stops, often at its first step in the second functional, once it is predicted to gain under 4 meV more in the first or 8 meV in the second, and that gain is counted. One that runs out of steps may have up to 50 meV left. The size correction (after Kumagai and Oba) uses a static permittivity of 10.5 to 11.8 by axis. Each of three sites of Ga had its own search through the charges. The numbers here are for the site Ga1, on which the defect costs least in r²SCAN, to within 0.05 eV, at a charge of 0.", "Aligned by the mean electrostatic potential, HSE06's valence-band top lies 0.54 eV below r²SCAN's, and its conduction-band bottom 0.28 eV above r²SCAN's, whose gap is 2.57 eV with the supercell's settings. Unless it is said below, a deep level stays put while those edges move, so its depth changes by that edge's shift.", "The formation energies and levels are from single points in our DFT code with r²SCAN, at the same k-point, on the structures that VASP relaxed: the perfect cell's and the defect's at charges of +3, +2, +1, 0 and −1, and also as the trapped hole distorts it. The elements' energies are our DFT code's too, as the chemical potentials are. The structures, the spins, the orbitals that decide which states count, the changes in the larger supercell and the relaxation that follows a capture are VASP's. So are r²SCAN's own gap and band edges above. Any other structure's energy is VASP's, plus the two codes' difference at the nearest of those charges.", "With r²SCAN, VASP also relaxed the states that are stable or nearly so in a larger supercell, of 144 atoms whose images lie 12.4 Å apart, and corrected them likewise. That changed their energies by −0.02 eV at +2, −0.01 eV at +1, +0.01 eV at 0 with the hole trapped and −0.01 eV at −1. The results include those changes, while the structures, the relaxation that follows a capture and any other state's energy are the first cell's. Counting from the valence-band top, the first cell alone gave (+2/0) unsettled at 0.04 eV; (0/−1) at 0.64 eV.", "The charges' crossing (+2/−1) lies 0.24 eV above the valence-band top. At the level (0/−1) the hole is localised on a single N (one with 2 Ga, 1 Mg and 1 Sc neighbours). Its energy is taken from the orbital that it empties, in the distorted cell with that orbital filled, since r²SCAN would spread it out, and moves with the valence-band top from r²SCAN to HSE06.", "At a charge of −1, it has 4 N at 2.06 to 2.10 Å, where Ga had 4 N at 1.96 to 2.01 Å. At a charge of +2, with one unpaired electron and 57% of the atoms' spin on one N, it has 4 N at 1.96 to 2.08 Å, where Ga had 4 N at 1.96 to 2.01 Å, and lies 0.6 Å off the site, and one N atom has moved 1.2 Å off its site. At a charge of 0 the defect has the localised hole. 45% of its orbital is on one N, with 10% on one Sc and 13% in all on two more N nearby. The first N's 2 bonds to Ga, of 1.92 Å, lengthen by 0.04 Å, its bond to Sc, of 2.03 Å, lengthens by 0.08 Å, and its bond to Mg, of 2.06 Å, lengthens by 0.07 Å.", "These energies put the crystal 135 meV per atom above its competing phases of other formulas, so it is taken as level with them, which narrows the chemical potentials' range or fixes them.", "The following capture's numbers are only for information, and aren't settled, since the carrier is loosely trapped, and in GaN such a one's emission came out 0.8 eV too low. At a charge of 0 the defect can capture an electron from the conduction-band bottom, which frees 2.78 eV. The atoms then move, by 1.3 amu^½ Å in mass-weighted distance, and give 0.43 eV to phonons, so the emission peaks at 2.34 eV. Of that relaxation, 0.16 eV is the correction for the cell's size, mostly for the ions' polarisation beyond it. The motion and its forces are only those within the cell. By the forces that set off that motion, the phonons' mean energy is 62 meV, and so the Huang–Rhys factor is 7.0. That makes the band 0.39 eV wide at half its height in the cold, and 0.42 eV at 300 K. The two states' parabolas cross 3.2 eV up, which is the classical barrier to capture without light. Any error in HSE06's gap passes into these energies.", "The levels on the other sites are only for information, and are from r²SCAN's energies in the first supercell, counted from HSE06's valence-band top. On Ga3 it costs 0.01 eV more in mid-gap, and has (+3/0) unsettled at 0.20 eV; (0/−1) at 0.58 eV. On Ga2 it costs 0.05 eV more in mid-gap, and has (+3/0) unsettled at 0.23 eV; (0/−1) at 0.63 eV.", "These further numbers aren't settled. A state at a charge of +3 isn't counted, since this method can't put a further, loosely held hole on the same footing as the trapped first one. If it is counted, then by r²SCAN's own states, at +3, +2, +1, 0 and −1, without the trapped one, (+3/+2) lies 0.10 eV above the valence-band top.", "The closed shell at a charge of +1 came out unstable beside a stable open one, from whose structure it wasn't started. So a lower form or spin of it may have been missed, and its energy and levels aren't settled.", "These numbers aren't settled, and are only for information. The charges that came out stable are +2, 0 and −1. With the Fermi level at the valence-band top, the formation energy came out at 2.62 eV at a charge of +1. Counted from the valence-band top, the runs put the level (+2/0) at 0.06 eV.", "N₂ is taken as no richer than at 1000 K and 1 bar, and all else is at 0 K. With the Fermi level less than 0.90 eV below the conduction-band bottom its energy is below zero, so it would form until it had pushed the Fermi level back. No growth is in equilibrium with so unstable a crystal. Its own atoms' chemical potentials are on average 0.14 eV higher than those that are used, and one element's may be several times that, which would shift the formation energies, but not the levels.", "In GaN, two holes that spread as far over their neighbours as this one still came out about 0.2 eV too deep in the larger supercell. Its structure at a charge of +1 isn't described here, and may differ by bonds that are broken or made. Only the nearest neighbours are listed, so longer bonds may be left out. An element's sites are numbered in the order in which the structure lists them. HSE06 often makes so wide a gap too narrow, by a few tenths of an eV or, in the widest, by over 2 eV, so levels may lie further from one edge or both than is given, and one just inside the true gap may be missed. The edges' error also passes into the formation energies of charged states, and of those with a shallow or localised carrier."]}, "run_times": {"this_property": ["Our DFT code, r²SCAN single point, 8 runs: from 5 s (8 atoms, 96 k-points) to 46 s (72 atoms, 1 k-point, spin-polarised) on 4 vCPUs (Intel Xeon), summing to 3.4 min.", "Our DFT code, HSE06 single point with band energies (8 atoms, 108 k-points, bands at 4 k-points): 42 s on 16 vCPUs (AMD EPYC).", "Our DFT code, r²SCAN single point with band energies, 2 runs (8 atoms, 225 k-points): 8 s (bands at 4 k-points) and 9 s (bands at 19 k-points) on 4 vCPUs.", "Our DFT code, r²SCAN DFPT Γ-point phonons, permittivity and Born charges with their ground state (8 atoms, 160 k-points, further k-points of its own for the field's response): 17 s on 16 vCPUs (AMD EPYC).", "pydefect, finite-size charge corrections, 100 runs: 2 to 4 s each on 4 vCPUs, summing to 3.8 min.", "Its runs, timed or not, include those on the perfect crystal, and any on an element, but not those behind its hull of competing phases."]}}